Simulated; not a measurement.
{"formula": "ZrRu3B2", "space_group": "P6/mmm", "property": "relaxed structure and formation energy", "method": {"name": "r²SCAN", "program": "dft", "known_error": "On alloys and other crystals with few anions or none in our tests, it missed measured formation enthalpies by 0.05 eV per atom and volumes by 1.5% on average. Its competing phases and elements may have used any of our builds. Put on one zero, their energies agreed within 0.13 meV per atom in nine of ten, but about one magnetic run in fifty ended in another state."}, "notes": ["A learned potential took the relaxation's first steps, and DFT finished it. No distortion of lower symmetry was looked for, except any that an order of spins or orbitals brings, so the crystal may be unstable against one.", "The hull is built from a list of measured and predicted phases of these elements, in the same method. Most of those were relaxed by a learned potential and then loosely by DFT, which in a few left the potential's cell as it was.", "In our tests the cohesive energies of 22 transition metals missed by 0.4 eV per atom on average, and a compound carries its elements' errors in proportion.", "The states at the Fermi level are averaged over about 0.1 eV.", "Our list of phases has no other structure of this formula, so none was compared."], "caution": "Some of these results are doubtful; see the notes after them.", "values": {"formation_energy_eV_per_atom": -0.503, "energy_above_hull_meV_per_atom": 51, "cohesive_energy_eV_per_atom": 6.66, "band_gap_eV": 0.0, "states_at_fermi_level_per_eV_per_atom": 0.79, "unenhanced_sommerfeld_coefficient_mJ_per_K2_per_mol_of_atoms": 1.87, "density_g_per_cm3": 9.16, "volume_Å3_per_atom": 12.57, "magnetic_order": "antiferromagnetic", "kind_of_order_is_decided_in_this_method": false, "net_moment_μB_per_formula_unit": 0.0, "dimensions_of_bonding": 3, "is_polar": false, "nearest_neighbours_Å": {"Ru–B": 2.16, "Zr–Zr": 2.97}, "neighbours": {"Zr": "2 Zr at 2.97 Å, 12 Ru at 3.09 Å and 6 B at 3.13 Å", "Ru": "4 B at 2.16 Å, 6 Ru (4 at 2.71 and 2 at 2.97 Å) and 4 Zr at 3.09 Å", "B": "6 Ru at 2.16 Å and 3 Zr at 3.13 Å"}, "lowest_mixture_of_other_formulas": [{"formula": "Zr2Ru5B4", "space_group": "Pbam", "share_of_atoms": 0.917, "formation_energy_eV_per_atom": -0.605, "structure_is_by_analogy": true}, {"formula": "Ru", "share_of_atoms": 0.083}], "energy_above_that_mixture_meV_per_atom": 51}, "structure": {"cell": {"a": 5.415, "c": 2.969}, "sites": [["Zr", "1a", 0, 0, 0], ["Ru", "3g", 0.5, 0, 0.5], ["B", "2c", "1/3", "2/3", 0]], "relaxed_in": "r²SCAN", "before_relaxation": {"source": "a calculated one from the Alexandria database", "space_group": "P6/mmm", "cell": {"a": 5.469, "c": 2.969}, "sites": [["Zr", "1a", 0, 0, 0], ["Ru", "3g", 0.5, 0, 0.5], ["B", "2c", "1/3", "2/3", 0]]}}, "notes_on_the_results": {"notes": ["The formation energy is relative to ω-Zr (lower in r²SCAN than its usual form), hcp Ru and α-rhombohedral B.", "The magnetic order is undecided, since the lowest states are too close to rank with confidence. DFT often gives a metal weak moments that the real one lacks, so this one's may not be real."]}, "run_times": {"relaxation_and_ground_state": ["The learned potential PET-MAD, first guess at the structure, which DFT may not use (6 atoms): 15 s on 4 vCPUs (Intel Xeon).", "r²SCAN single point, 8 runs: from 8 s (6 atoms, 832 k-points, light settings) to 37 s (12 atoms, 448 k-points, spin-polarised, light settings) on 4 vCPUs (AMD EPYC), summing to 2.5 min.", "r²SCAN single point, 3 runs (12 atoms, spin-polarised): from 10 s (512 k-points, light settings) to 20 s (850 k-points) on 16 vCPUs (AMD EPYC), summing to 40 s.", "r²SCAN relaxation, 2 runs (6 atoms, 637 k-points, spin-polarised, 5 steps): 20 to 21 s each on 4 vCPUs (AMD EPYC).", "r²SCAN relaxation (12 atoms, 850 k-points, spin-polarised, 4 steps): 34 s on 16 vCPUs (AMD EPYC).", "r²SCAN single point with band energies (12 atoms, 850 k-points, bands at 270 k-points, spin-polarised): 30 s on 16 vCPUs (AMD EPYC).", "Together these used 42 vCPU-minutes."]}}